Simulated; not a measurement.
{"material": "amorphous Ge₃₂Sb₂₆Te₂₈Se₁₄", "family": "selector and phase-change alloys", "design": {"base": "Ge", "second": "Se", "second_percent": 14, "third": "Te", "third_percent": 28, "fourth": "Sb", "fourth_percent": 26}, "nominal_atomic_percent": {"Ge": 32.0, "Sb": 26.0, "Se": 14.0, "Te": 28.0}, "method": "One cell of this glass, which learned potentials quenched from the melt and DFT then relaxed. One cell's values scatter about the glass's. The melts were cooled under a load, which was chosen to bring six trial glasses near their measured densities. So fast a quench leaves more disorder than a real glass has, and the composition may really crystallise or unmix. The cells were relaxed in r²SCAN+rVV10 at one k-point, without spin, first by VASP and then more tightly by our DFT code, which moved this cell's atoms by up to 0.05 Å. The density, the neighbours, the spectrum and HSE06's levels are our DFT code's, of the cells as it left them. The moduli, the formation energy and any dielectric constant are VASP's, of the cells as VASP had left them. A cell counts as relaxed if no force is over 0.15 eV/Å. A learned potential proposes how the ions follow a strain or a field, and directions in which it slides are pinned. That can leave one cell's modulus a fifth too high. The moduli are Voigt's averages, an upper bound. Neighbours are counted within 0.4 Å of the sum of their covalent radii but not across four-membered rings, and their means are over the atoms. The mean bond length averages each kind of bond's median. The formation energy is from the elements' crystals and molecules, whose runs had their own cutoff and k-meshes, with no correction. The electrons' responses are plain r²SCAN's. The spectrum is our DFT code's, of independent electrons on a 2×2×2 mesh, with the empty bands raised by HSE06's shift. Tauc's line is fitted where α is 100,000 to 400,000 per cm. The index is at 1550 nm, from that spectrum alone. The index leaves out the defects' absorption, below the Tauc gap or under 0.25 eV in r²SCAN. A nearly gapless cell's index can be a fifth from the others'. In plain r²SCAN this cell's gap is 0.27 eV at Γ, but 0.11 eV on the spectrum's mesh, so a gap at Γ overstates its band gap.", "check_against_measurements": {"summary": "Against measurements on chalcogenide films and glasses, this method's mean error, and its root-mean-square error in a change, were: density 3% low and 4% (32 cases, and 1 with no value); Young's modulus 14% low and 20% (32 cases); index 7% high and 11% (18 cases); dielectric constant κ 4% high and 24% (8 cases, and 2 with no value); Tauc gap 22% low and 29% (27 cases). Over amorphous materials of all sorts, they were 1% high and 2% for 50 bond lengths, and 1% high and 13% for 53 coordination numbers. Between like materials the Tauc gap did no better than predicting no change. There were too few cases to judge dielectric constant κ. No formation energy or thermal conductivity was compared. The check didn't have our DFT code's relaxation, spectra and levels, so the errors with those are untested.", "properties": {"density": {"bar": "met", "least_change_taken_as_resolved": "10%"}, "Young's modulus": {"bar": "missed, with an error in a change of 20%, against a bar of 13% and 44% for predicting no change", "least_change_taken_as_resolved": "22%"}, "refractive index": {"bar": "missed, with an error in a change of 11%, against a bar of 3.5% and 22% for predicting no change", "least_change_taken_as_resolved": "13%"}, "mean bond length": {"bar": "missed, with an error in a change of 2.7% among films, against a bar of 2% and 22% for predicting no change", "least_change_taken_as_resolved": "4%"}, "mean coordination number": {"bar": "missed, with an error in a change of 13% (15% among films), against a bar of 10% and 69% for predicting no change", "least_change_taken_as_resolved": "17%"}}, "failed": {"Tauc gap, between like materials": "an error in a change of 29%, against a bar of 9% and 24% for predicting no change"}}, "atoms_in_the_cell": {"Ge": 32, "Sb": 26, "Se": 14, "Te": 28}, "density_g_per_cm3": 5.581, "youngs_modulus_gpa": null, "mean_coordination": 2.94, "mean_bond_length_angstrom": 2.68, "formation_energy_ev_per_atom": 0.014, "refractive_index": 4.745, "tauc_gap_ev": 0.433, "bulk_modulus_gpa": null, "shear_modulus_gpa": null, "hse06_gap_between_levels_at_gamma_ev": 0.442, "failures": ["It gave no response to a field. As VASP had left it, its gap in r²SCAN is under 0.25 eV, which is too narrow for a finite field."], "structure_from_the_learned_potential": {"cubic_cell_side_angstrom": 14.424, "positions_angstrom": {"Ge": [[0.711, 7.583, 11.44], [5.094, 12.285, 7.172], [4.576, 9.373, 4.851], [13.816, 6.606, 13.345], [12.666, 2.903, 8.227], [0.787, 6.124, 9.435], [6.55, 6.627, 8.783], [12.523, 8.253, 0.26], [4.062, 13.875, 10.663], [0.108, 0.618, 2.503], [12.972, 5.085, 9.399], [0.602, 11.544, 1.051], [13.996, 14.113, 9.773], [10.473, 11.121, 13.956], [13.419, 8.379, 2.611], [5.95, 7.978, 6.682], [7.501, 2.515, 11.625], [5.338, 4.63, 5.284], [1.525, 0.629, 13.502], [14.267, 3.789, 4.396], [3.665, 6.946, 13.871], [0.651, 5.72, 0.843], [12.494, 2.766, 5.731], [6.343, 9.957, 13.269], [1.279, 0.336, 6.083], [10.79, 11.148, 3.122], [9.858, 12.799, 12.175], [13.538, 4.095, 2.009], [8.054, 11.479, 5.182], [3.481, 0.508, 2.229], [5.172, 8.808, 2.461], [7.234, 0.869, 6.399]], "Sb": [[3.356, 8.091, 11.467], [1.373, 7.126, 3.192], [12.25, 2.164, 0.679], [6.0, 2.85, 8.086], [9.381, 8.9, 3.015], [1.774, 10.505, 9.179], [10.726, 1.311, 9.229], [6.536, 0.058, 14.298], [12.023, 5.163, 11.954], [12.064, 13.34, 8.045], [1.079, 8.061, 7.603], [7.784, 10.538, 9.366], [13.969, 2.621, 12.796], [5.376, 2.141, 3.272], [9.966, 3.74, 14.061], [9.839, 8.529, 0.179], [10.014, 3.347, 4.889], [2.791, 4.476, 8.573], [9.533, 1.431, 2.738], [11.055, 7.887, 11.041], [11.602, 7.51, 4.337], [13.502, 9.524, 10.427], [8.266, 4.718, 7.932], [6.619, 6.554, 2.311], [12.915, 9.249, 7.52], [5.454, 2.604, 13.354]], "Se": [[1.879, 2.061, 1.261], [9.602, 1.233, 6.573], [10.415, 12.26, 5.165], [14.018, 13.689, 0.468], [4.505, 5.163, 2.979], [10.245, 12.642, 1.371], [7.461, 12.958, 7.325], [4.86, 11.797, 4.866], [7.212, 6.277, 5.304], [9.263, 1.47, 12.92], [14.244, 5.996, 5.252], [6.962, 1.082, 9.806], [3.055, 8.524, 1.242], [2.642, 4.823, 14.253]], "Te": [[0.603, 1.85, 8.704], [2.137, 2.731, 4.946], [7.748, 3.28, 1.613], [3.896, 13.373, 0.144], [1.916, 13.286, 3.588], [0.35, 11.703, 7.09], [12.394, 0.598, 11.641], [8.498, 9.304, 6.887], [6.509, 10.763, 1.448], [10.539, 11.243, 10.071], [12.956, 0.239, 5.426], [8.8, 4.586, 10.758], [11.223, 5.334, 2.55], [3.766, 14.357, 7.945], [7.2, 14.414, 3.822], [13.465, 10.921, 3.287], [7.684, 8.045, 10.695], [6.228, 6.625, 13.898], [3.711, 10.567, 12.709], [11.219, 6.814, 8.395], [13.137, 10.572, 13.592], [3.386, 1.96, 11.509], [1.985, 9.546, 4.89], [4.981, 5.067, 10.301], [1.446, 12.945, 11.19], [7.125, 12.535, 12.184], [4.705, 10.189, 8.628], [3.475, 6.254, 6.489]]}}, "structure_relaxed_by_dft": {"cubic_cell_side_angstrom": 14.463, "positions_angstrom": {"Ge": [[0.729, 7.617, 11.51], [5.234, 12.196, 7.213], [4.789, 9.315, 4.759], [13.824, 6.628, 13.347], [12.627, 3.01, 8.061], [0.723, 6.184, 9.472], [6.623, 6.547, 8.781], [12.602, 8.324, 0.253], [3.828, 13.765, 10.721], [0.218, 0.791, 2.482], [12.939, 5.091, 9.437], [0.697, 11.66, 1.038], [13.748, 14.292, 9.919], [10.553, 11.231, 14.028], [13.501, 8.421, 2.628], [6.008, 7.921, 6.682], [7.464, 2.433, 11.738], [5.365, 4.592, 5.286], [1.456, 0.628, 13.546], [14.368, 3.918, 4.361], [3.777, 7.005, 13.936], [0.747, 5.931, 0.776], [12.543, 2.831, 5.548], [6.391, 10.096, 13.184], [1.153, 0.298, 6.085], [10.932, 11.23, 3.181], [9.897, 12.945, 12.241], [13.744, 4.26, 1.963], [8.196, 11.501, 5.257], [3.557, 0.464, 2.087], [5.401, 8.827, 2.35], [7.307, 0.749, 6.44]], "Sb": [[3.407, 8.03, 11.513], [1.4, 7.211, 3.307], [12.474, 2.293, 0.653], [5.976, 2.8, 8.265], [9.542, 8.986, 3.035], [1.635, 10.687, 9.156], [10.57, 1.527, 8.961], [6.477, 14.453, 14.311], [11.99, 5.2, 12.035], [11.884, 13.415, 8.198], [1.021, 8.147, 7.662], [7.777, 10.431, 9.343], [14.073, 2.751, 12.782], [5.242, 1.809, 3.754], [9.888, 3.596, 0.123], [9.93, 8.633, 0.209], [10.082, 3.473, 4.715], [2.674, 4.506, 8.553], [9.468, 1.728, 2.452], [11.088, 7.855, 11.159], [11.701, 7.555, 4.396], [13.575, 9.477, 10.412], [8.341, 4.554, 8.116], [6.699, 6.472, 2.284], [12.854, 9.294, 7.452], [5.303, 2.488, 13.323]], "Se": [[2.064, 2.133, 1.2], [9.705, 1.182, 6.329], [10.576, 12.232, 5.283], [14.055, 13.776, 0.509], [4.501, 5.318, 3.048], [10.393, 12.728, 1.422], [7.626, 12.882, 7.417], [5.049, 11.722, 4.891], [7.284, 6.135, 5.407], [9.085, 1.398, 13.238], [14.351, 6.072, 5.39], [6.982, 0.992, 9.878], [3.247, 8.603, 1.218], [2.687, 4.918, 14.186]], "Te": [[0.434, 1.807, 8.646], [2.077, 2.715, 5.095], [7.085, 3.126, 1.972], [3.837, 13.24, 0.104], [1.988, 13.412, 3.584], [0.059, 11.821, 7.17], [12.208, 0.95, 11.683], [8.565, 9.212, 6.89], [6.679, 10.85, 1.326], [10.69, 11.47, 10.108], [13.0, 0.305, 5.258], [8.791, 4.506, 10.924], [11.383, 5.423, 2.506], [3.729, 14.135, 7.978], [7.208, 14.287, 3.932], [13.592, 10.961, 3.284], [7.569, 7.998, 10.771], [6.298, 6.444, 13.944], [3.764, 10.642, 12.431], [11.213, 6.883, 8.478], [13.217, 10.658, 13.64], [3.333, 1.908, 11.403], [2.212, 9.545, 4.863], [4.952, 4.987, 10.216], [1.159, 13.061, 11.281], [7.141, 12.599, 12.165], [4.896, 10.029, 8.574], [3.495, 6.231, 6.466]]}}, "structure_as_vasp_had_left_it": {"cubic_cell_side_angstrom": 14.476, "positions_angstrom": {"Ge": [[0.732, 7.62, 11.525], [5.226, 12.215, 7.213], [4.79, 9.328, 4.76], [13.842, 6.619, 13.363], [12.638, 3.008, 8.081], [0.727, 6.188, 9.481], [6.634, 6.572, 8.79], [12.613, 8.313, 0.26], [3.85, 13.777, 10.729], [0.184, 0.768, 2.474], [12.952, 5.096, 9.449], [0.713, 11.663, 1.054], [13.77, 14.29, 9.921], [10.569, 11.222, 14.035], [13.508, 8.413, 2.64], [6.014, 7.951, 6.692], [7.478, 2.454, 11.728], [5.38, 4.603, 5.294], [1.466, 0.627, 13.55], [14.377, 3.914, 4.373], [3.785, 7.003, 13.952], [0.754, 5.923, 0.784], [12.548, 2.83, 5.565], [6.384, 10.106, 13.2], [1.159, 0.291, 6.101], [10.935, 11.234, 3.183], [9.907, 12.948, 12.254], [13.758, 4.246, 1.968], [8.18, 11.523, 5.239], [3.542, 0.483, 2.098], [5.415, 8.829, 2.354], [7.299, 0.766, 6.442]], "Sb": [[3.415, 8.041, 11.527], [1.401, 7.202, 3.318], [12.48, 2.279, 0.649], [5.976, 2.821, 8.259], [9.543, 8.983, 3.045], [1.643, 10.692, 9.181], [10.589, 1.514, 8.995], [6.504, 0.013, 14.317], [11.998, 5.189, 12.05], [11.906, 13.424, 8.181], [1.035, 8.15, 7.665], [7.793, 10.468, 9.347], [14.082, 2.75, 12.782], [5.233, 1.833, 3.759], [9.896, 3.604, 0.122], [9.936, 8.624, 0.209], [10.08, 3.467, 4.725], [2.682, 4.505, 8.563], [9.48, 1.711, 2.452], [11.098, 7.861, 11.184], [11.705, 7.546, 4.414], [13.584, 9.484, 10.434], [8.349, 4.58, 8.088], [6.722, 6.47, 2.289], [12.874, 9.3, 7.459], [5.318, 2.512, 13.325]], "Se": [[2.025, 2.139, 1.213], [9.703, 1.189, 6.35], [10.558, 12.277, 5.263], [14.07, 13.767, 0.49], [4.514, 5.32, 3.049], [10.405, 12.726, 1.413], [7.618, 12.903, 7.412], [5.037, 11.74, 4.889], [7.293, 6.159, 5.409], [9.097, 1.409, 13.228], [14.356, 6.072, 5.401], [6.987, 1.007, 9.87], [3.253, 8.596, 1.229], [2.699, 4.91, 14.205]], "Te": [[0.442, 1.811, 8.662], [2.083, 2.716, 5.111], [7.099, 3.123, 1.955], [3.851, 13.282, 0.106], [1.981, 13.417, 3.585], [0.075, 11.826, 7.177], [12.222, 0.927, 11.692], [8.571, 9.232, 6.888], [6.681, 10.866, 1.334], [10.694, 11.47, 10.113], [13.006, 0.3, 5.275], [8.818, 4.52, 10.904], [11.39, 5.414, 2.508], [3.734, 14.165, 7.982], [7.201, 14.314, 3.929], [13.598, 10.957, 3.299], [7.585, 8.027, 10.784], [6.312, 6.455, 13.955], [3.745, 10.654, 12.47], [11.225, 6.897, 8.492], [13.241, 10.646, 13.657], [3.341, 1.914, 11.409], [2.208, 9.552, 4.861], [4.963, 5.009, 10.229], [1.177, 13.069, 11.295], [7.145, 12.612, 12.173], [4.892, 10.047, 8.579], [3.497, 6.237, 6.469]]}}, "notes_on_the_results": {"why_null": "Values of youngs_modulus_gpa, bulk_modulus_gpa and shear_modulus_gpa that aren't known to be sound are left out."}, "run_times": ["melt and quench on a learned NEP in LAMMPS, and an anneal on PET-MAD-S 1.6, 6 runs (100 atoms): 694 to 1,332 s each on 4 vCPUs (AMD EPYC, Intel Xeon).", "r²SCAN+rVV10 relaxation in our DFT code, 6 runs (100 atoms): 70 to 169 s each on 8 vCPUs (AMD EPYC).", "r²SCAN optical spectrum and HSE06 levels in our DFT code, 6 runs (100 atoms): 140 to 271 s each on 16 vCPUs (AMD EPYC, Intel Xeon)."]}